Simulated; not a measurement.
{"property": "adsorption energy", "adsorbate": "C6H6", "adsorbate_name": "benzene", "adsorbate_formula": "C6H6", "surface": "bare CoSi₂(111), ending in a Si–Co–Si trilayer", "series": ["Adsorption of substituted benzenes on bare CoSi₂(111), ending in a Si–Co–Si trilayer, changing the substituent", "Adsorption of aromatic rings on bare CoSi₂(111), ending in a Si–Co–Si trilayer, changing the ring", "Adsorption of C6H6 on bare silicides and aluminides, changing the compound"], "definition": "The energy of the slab with one adsorbate, less those of the relaxed clean slab and the free adsorbate, so that a negative one means binding. It has no zero-point, thermal or spin–orbit term.", "method": "Plane-wave PAW DFT, with a dipole correction and Gaussian smearing of 0.2 eV, extrapolated to none. r²SCAN+rVV10 relaxed the slabs at a cutoff of 570 eV with a shifted 3×3 mesh. rev-vdW-DF2 and vdW-DF2 each relaxed the lowest structure and its references again, with no search of its own (so a looser form may be lower in it) and with the slab scaled to its own lattice, at 510 eV (570 for vdW-DF2). The free adsorbate is in a box, at Γ with 0.01 eV of smearing, relaxed from a conformer that the learned potential OrbMol chose. The DFT code's cutoffs are the middle of a smooth edge, and its single points have its search for lower electronic states. The slab's runs have no spin.", "slab": "The slab was cut from the bulk crystal, with 3 Si–Co–Si trilayers. The lowest is held at the bulk's places. Its cell has 54 Si and 27 Co, and one adsorbate on one side, which is 0.91 per nm².", "search": "The learned potential PET-MAD with D3 and another learned potential proposed poses from 240 starts and 64 further moves. DFT took a few steps in 10 trials, and went on to relax 2. The search was for the whole molecule, and didn't look for its reactions, whose products may lie much lower. Starts were put in contact, so a barrier may lie between the gas and a structure here.", "known_errors": "This sort of face wasn't checked against measurements. On others r²SCAN+rVV10 mostly bound small adsorbates too strongly, with mean errors of 23% for atoms, radicals and CO on bare metals, 31% for other molecules there and 41% on bare conducting compounds. Against the RPA on its own structures, on Cu, Ru, Mo and TiN, r²SCAN+rVV10 bound molecules more strongly by 0.42 eV on average (44%, in 38 cases), and atoms and radicals by 0.45 eV (12%, in 17). rev-vdW-DF2 did so by 21% and 13%. In 70 random cases, two searches that were at least as thorough as this one differed by over 0.05 eV in five (by up to 1.2 eV, or about 50%), and in a sixth only one of them found a minimum with the molecule whole. So a lower structure is missed in a few per cent or more. In 25 cases, 1.3 to 2 times the area moved the energy by 0.02 eV on average (1%), and 0.19 at most. On ten metallic faces two more held layers moved CO's and O's energies by 0.06 eV on average (2%), and by 0.13 at most.", "adsorption_energy_eV": {"r²SCAN+rVV10": -1.05, "rev-vdW-DF2": -0.37, "vdW-DF2": 2.35}, "agreement": "The functionals disagree on the sign, which is negative only in r²SCAN+rVV10 and rev-vdW-DF2. They span 3.40 eV, or 324% of r²SCAN+rVV10's value.", "in_r²SCAN+rVV10": {"geometry": {"about": "A bond here is a distance within 0.4 Å of the sum of two covalent radii, or 0.3 Å with H.", "binding": "6 of its C are each bonded to 1 Co and 1 Si of the surface.", "bonds_to_the_surface": {"adsorbate C (which had bonds to 2 C and 1 H) to surface Co": {"ang": [2.14, 2.14, 2.14, 2.14, 2.14, 2.14], "bond_index_ICOBI": [0.24, 0.24, 0.24, 0.24, 0.24, 0.24]}, "adsorbate C (which had bonds to 2 C and 1 H) to surface Si": {"ang": [2.07, 2.07, 2.07, 2.07, 2.07, 2.07], "bond_index_ICOBI": [0.44, 0.44, 0.44, 0.44, 0.44, 0.44]}}, "height_of_its_lowest_C_over_the_outermost_Si_ang": 1.52, "its_most_changed_bonds_free_and_adsorbed_ang": {"C–C": [[1.39, 1.537], [1.39, 1.536], [1.39, 1.536], [1.39, 1.469]]}, "largest_move_in_the_slab_but_for_H_ang": {"Co": 0.28}, "shortest_distance_to_its_periodic_images_ang": 6.52}, "parts_of_the_energy_eV": {"straining_the_slab": 1.09, "straining_the_adsorbate": 3.67, "joining_the_two_in_those_shapes": -5.81}, "rVV10's_term_within_the_whole_eV": -0.63, "bader_charges_e": {"net_on_the_adsorbate's_atoms": -1.96, "at_its_closest_bonds_before_and_after": {"surface Co": [-1.02, -0.61], "adsorbate C (which had bonds to 2 C and 1 H)": [-0.01, -0.39], "surface Si": [0.41, 1.11]}}, "dipole_of_the_free_adsorbate_debye": 0.0, "work_function_clean_and_covered_eV": [5.33, 4.01], "d_band_centre_of_the_clean_site_from_the_fermi_level_eV": {"Co": -1.28}, "other_relaxed_structures": [{"binding": "No atom of it is within bonding distance of the surface, and it has no ordinary hydrogen bond.", "energy_from_the_same_zero_eV": -0.56}], "structure": {"about": "In Å, from the slab's nearest atom, with z along the outward normal.", "cell_ang": [[11.259, 0.0, 0.0], [-5.629, 9.75, 0.0], [0.0, 0.0, 29.0]], "adsorbate": ["C -0.77 0.99 1.65", "C 0.77 0.99 1.65", "C 1.50 2.26 1.65", "C 0.73 3.59 1.65", "C -0.73 3.59 1.65", "C -1.50 2.26 1.65", "H -1.18 0.23 2.30", "H 1.18 0.23 2.30", "H 2.37 2.29 2.30", "H 1.19 4.33 2.30", "H -1.19 4.33 2.30", "H -2.37 2.29 2.30"], "nearest_atoms_of_the_slab": ["Si 0.00 0.00 0.00", "Si 1.98 3.43 0.00", "Si -1.98 3.42 0.00", "Co -1.85 1.21 -0.18", "Co 1.85 1.22 -0.18", "Co 0.00 4.42 -0.18", "Si 0.00 2.28 -1.25", "Si 3.82 0.08 0.23", "Si -3.83 0.08 0.23", "Si 0.00 6.70 0.23", "Si 1.93 -0.96 -1.26", "Si -3.77 2.23 -1.26", "Si 3.77 2.23 -1.26", "Si -1.84 5.58 -1.26", "Si -1.93 -0.96 -1.26", "Si 1.84 5.58 -1.26", "Co 0.00 -2.05 -0.57", "Co 3.75 4.45 -0.57", "Co -3.75 4.45 -0.57"]}}, "as_the_other_functionals_relaxed_it": {"rev-vdW-DF2": {"lattice_longer_by_percent": 0.8, "bond_from_its_C_to_Co_ang": 2.16}, "vdW-DF2": {"lattice_longer_by_percent": 3.1, "bond_from_its_C_to_Co_ang": 2.27}}, "orbital_levels_from_the_vacuum_eV": {"about": "An empty level within 1.2 eV of the vacuum is left out.", "r²SCAN+rVV10": {"free_adsorbate": {"highest_filled": -6.51}}}, "runs_below": "They are those on the slab with its adsorbate, and any that ran out of memory. The references' had like inputs, and are left out with their warnings. The first steps were stopped after six on purpose, which the DFT code can call a failure.", "run_times": ["relaxations with a learned potential, and not DFT (93 atoms): 17 s on one shared H100.", "search for poses with the learned potential PET-MAD-S 1.6.0 and D3 (93 atoms): 2,048 s on 16 vCPUs (AMD EPYC).", "r²SCAN+rVV10 first steps from several poses in the DFT code, 3 runs (93 atoms): 696 to 1,741 s each on 8 vCPUs (AMD EPYC, Intel Xeon).", "r²SCAN+rVV10 relaxation (93 atoms): 1,158 s on 8 vCPUs (AMD EPYC).", "r²SCAN+rVV10 single point, 2 runs (93 atoms): 366 to 689 s each on 8 vCPUs (AMD EPYC).", "rev-vdW-DF2 relaxation (93 atoms): 193 s on 8 vCPUs (AMD EPYC).", "rev-vdW-DF2 single point (93 atoms): 94 s on 8 vCPUs (AMD EPYC).", "vdW-DF2 relaxation (93 atoms): 201 s on 8 vCPUs (AMD EPYC).", "vdW-DF2 single point (93 atoms): 115 s on 8 vCPUs (AMD EPYC)."]}